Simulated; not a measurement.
{"material": "amorphous Hf₆₂Ta₂₂Si₁₆ oxide", "nominal_atomic_percent": {"Hf": 19.94, "O": 67.85, "Si": 5.14, "Ta": 7.07}, "how_its_cells_were_made": "The learned potential PET-MAD-S 1.6 cooled 6 melts of about 100 atoms (starting temperature 4100 to 4500 K) at 90 to 99 K/ps, with its pressure corrected to DFT's, to 45% of their starting temperature, and then to 300 K in a few ps. VASP, in r²SCAN+rVV10 without spin, then relaxed each glass's atoms and volume at 0 K. Springs kept the hot anions from pairing. So fast a quench leaves more disorder than a real glass has, and the composition may really crystallise or unmix.", "cell": "Number 5 of 6. One cell's values scatter about the glass's.", "atoms_in_the_cell": {"Hf": 20, "O": 70, "Si": 5, "Ta": 8}, "structure": {"method": "A learned potential's quench, last relaxed in r²SCAN+rVV10 by our DFT code.", "cubic_cell_side_angstrom": 11.09, "positions_angstrom": {"Hf": [[2.37, 1.61, 5.92], [7.64, 0.4, 2.5], [10.71, 6.4, 2.99], [0.38, 9.27, 10.41], [6.22, 4.28, 5.35], [10.89, 0.84, 8.84], [9.01, 6.78, 0.16], [5.07, 2.99, 8.21], [1.69, 3.48, 8.55], [6.91, 0.96, 9.82], [1.31, 4.93, 0.67], [3.83, 0.85, 2.7], [0.18, 6.27, 8.31], [8.61, 10.2, 8.03], [5.72, 0.6, 5.97], [6.44, 9.43, 0.18], [9.62, 4.35, 6.0], [3.21, 7.63, 10.16], [0.53, 3.34, 3.57], [3.6, 0.24, 9.28]], "O": [[10.22, 8.4, 0.45], [7.14, 9.93, 9.33], [1.11, 1.76, 7.5], [2.42, 6.62, 0.71], [3.43, 2.32, 9.23], [2.97, 3.85, 0.3], [4.85, 5.2, 1.56], [5.57, 4.92, 7.46], [8.8, 0.98, 9.11], [3.2, 0.03, 7.11], [5.67, 0.49, 2.41], [4.78, 6.62, 9.35], [3.2, 3.22, 6.93], [8.17, 2.26, 1.85], [8.88, 7.17, 2.4], [1.2, 1.28, 4.17], [10.32, 2.57, 5.09], [7.33, 9.37, 2.24], [5.5, 2.93, 0.84], [9.6, 0.45, 3.77], [7.92, 5.03, 0.73], [10.19, 4.76, 4.07], [0.53, 11.05, 2.11], [7.56, 0.27, 6.74], [2.8, 0.93, 0.89], [7.51, 0.11, 0.48], [6.82, 7.19, 7.44], [3.16, 9.99, 2.83], [1.25, 5.04, 2.75], [1.64, 6.37, 5.16], [3.65, 2.91, 2.67], [5.09, 10.91, 10.55], [10.16, 7.39, 4.74], [10.66, 0.14, 10.92], [0.62, 2.37, 10.03], [7.33, 7.77, 10.96], [1.35, 7.67, 9.45], [1.01, 7.96, 3.02], [8.16, 2.97, 6.24], [3.98, 1.0, 4.77], [9.99, 0.5, 6.86], [2.26, 9.13, 0.33], [10.48, 9.89, 8.77], [0.53, 2.76, 1.61], [6.65, 3.97, 3.44], [7.53, 8.09, 4.56], [7.83, 5.43, 5.45], [0.32, 9.98, 4.72], [1.64, 11.09, 9.69], [3.76, 7.2, 2.98], [5.35, 9.71, 6.08], [9.76, 6.61, 9.47], [10.56, 5.72, 1.08], [2.35, 5.41, 7.69], [3.67, 9.21, 8.8], [0.98, 4.97, 9.78], [4.45, 5.13, 5.03], [5.42, 0.91, 8.15], [7.19, 0.97, 4.48], [2.61, 8.88, 5.41], [9.64, 6.18, 6.94], [0.03, 4.24, 7.42], [1.89, 3.58, 5.0], [0.55, 7.95, 7.08], [5.63, 2.61, 6.25], [4.68, 8.01, 0.79], [9.0, 8.86, 6.69], [4.27, 7.25, 6.9], [6.34, 6.94, 2.59], [6.52, 2.87, 9.5]], "Si": [[7.56, 7.92, 2.97], [4.91, 6.78, 1.93], [4.14, 3.7, 1.36], [0.14, 0.08, 3.66], [5.39, 6.5, 7.86]], "Ta": [[2.58, 8.42, 2.1], [0.73, 8.18, 5.31], [3.77, 9.14, 6.8], [0.98, 1.2, 0.55], [8.25, 7.28, 6.15], [2.78, 5.08, 5.86], [7.05, 3.72, 1.65], [8.89, 1.3, 5.57]]}}, "density": {"method": "The volume that VASP's r²SCAN+rVV10 gave after the learned potential's quench.", "known_error": "It was 4% from the measured density (root mean square) in 45 oxide glasses and dense films.", "g_per_cm3": 7.64}, "thermal_conductivity": {"method": "Calculated by the harmonic theory of Allen and Feldman, in r²SCAN+rVV10 without spin, by our plane-wave PAW DFT code. That relaxed the cell's atoms again at its volume, to 0.003 eV/Å, and found its force constants by perturbation theory, at 500 eV and Γ. They were interpolated to 4×4×4 wavevectors, with the long-ranged forces of the Born charges. A mode's diffusivity sums its couplings to the others by the heat flux, and we gave that sum's delta function a Gaussian's standard deviation of 1.1 meV, which is four spacings of the lower half of the modes. The modes have Bose–Einstein statistics, and the structure is frozen at every temperature. Anharmonicity, the long free paths of sound waves, any electrons' heat and a film's interfaces are left out.", "known_error": "It usually reads low, and it failed its check on films. For about 55 bulk oxide glasses at room temperature, it gave a median 0.8 of the measured value, and 0.65 to 1.1 for eight in ten. About a quarter of those were measured as diffusivities, which we multiplied by our own heat capacities. For 19 oxide and nitride films the median was 0.8 too, but that range was 0.5 to 1.6, and it predicted the changes between one laboratory's films no better than assuming none. In–Zn and In–Ga–Zn oxides read 0.45 to 0.75, and no oxide of Hf or Zr could be checked. Other temperatures are nearly unchecked, and the cold values can be much lower still, as Si₃N₄'s was at 100 K.", "at_300_k_w_per_m_k": 0.663, "along_x_y_and_z_at_300_k_w_per_m_k": [0.655, 0.683, 0.652], "by_temperature_w_per_m_k": {"100 K": 0.339, "150 K": 0.455, "200 K": 0.544, "250 K": 0.612, "300 K": 0.663, "400 K": 0.732, "500 K": 0.772, "600 K": 0.797}}, "dielectric_response": {"method": "Perturbation theory in r²SCAN+rVV10 by our DFT code, on a shifted 2×2×2 mesh, with the ions' part from the harmonic modes at Γ. One soft mode can dominate that part in a cell.", "known_error": "These weren't themselves checked against measurements. In 356 oxide cells both constants were a median 2% above those of a method in VASP, whose static constant erred by about 25% against measured oxides. That one was 1.6 to 1.8 times too high for five of nine films with much La or Zr, and only 0.4 to 0.6 of the four highest measured constants, those of Nb₂O₅, SrTa₂O₆, LaLuO₃ and a bismuth borate.", "electronic_dielectric_constant": 3.88, "static_dielectric_constant": 14.6, "mean_born_charges_e": {"Hf": 5.0, "O": -2.33, "Si": 3.76, "Ta": 5.51}}, "run_times": ["r²SCAN+rVV10 relaxation, perturbation theory with a field and Allen–Feldman sums in our DFT code (103 atoms): 745 s on 16 vCPUs (AMD EPYC)."]}